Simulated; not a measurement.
{"formula": "Al2TeSe2", "space_group": "I4_1md", "property": "quasiparticle band gap", "method": {"name": "G₀W₀ from r²SCAN, without phonons or spin–orbit coupling, but for the values that name the coupling", "program": "dft", "known_error": "In our tests on 16 semiconductors with heavy atoms, none an oxide, G₀W₀ from r²SCAN missed the measured band gap by 0.2 eV on average without spin–orbit coupling, and by 0.13 with it."}, "notes": ["For the gap with spin–orbit coupling, each band edge is moved as the coupling moves it in r²SCAN.", "Excitons absorb light below this gap: by some tens of meV in a covalent semiconductor, by up to several tenths of an eV in an oxide, and by 1 to 4 eV where molecular ions or separate groups, such as NO₂⁻ or VO₄³⁻, hold them.", "The DFT code gives the quasiparticle levels, and our own scripts extrapolate them in plane waves and k-points and interpolate them onto a denser mesh of k-points.", "Coordinates of k are in the reciprocal axes of the conventional cell."], "structure": {"cell": {"a": 7.27, "c": 10.669}, "sites": [["Al", "8b", 0, 0.2213, 0], ["Te", "4a", 0, 0, 0.6017], ["Se", "8b", 0, 0.25, 0.2249]], "relaxed_in": "r²SCAN+rVV10", "starting_structure": "a calculated one, made by putting other elements into a structure from the Materials Project or the Crystallography Open Database and relaxing it with the learned potential PET-OMat"}, "values": {"band_gap_eV": 4.02, "gap_type": "indirect", "valence_top_at": "near k = (0.33, 0.33, 0)", "conduction_bottom_at": "zone-boundary point k = (0.5, 0, 0.5)", "least_direct_gap_eV": 4.16, "least_direct_gap_at": "Γ", "numerical_error_eV": 0.07, "quasiparticle_weight_at_valence_top": 0.78, "quasiparticle_weight_at_conduction_bottom": 0.8, "gap_between_the_same_states_in_r²SCAN_eV": 2.92, "gap_between_the_same_states_with_bare_exchange_eV": 9.0, "band_gap_with_spin_orbit_eV": 3.92, "gap_type_with_spin_orbit": "indirect, but nearly direct", "valence_top_with_spin_orbit_at": "Γ", "least_direct_gap_with_spin_orbit_eV": 3.97}, "ground_state": {"method": "r²SCAN+rVV10", "program": "dft", "energy_above_hull_meV_per_atom": 0, "band_gap_eV": 2.89, "band_gap_with_spin_orbit_eV": 2.77, "magnetic_order": "none"}, "notes_on_the_results": {"notes": ["G₀W₀ starts from r²SCAN without rVV10, whose gap on this structure is 2.92 eV.", "On 16 k-points, with the screening and the empty bands cut off at 100 eV, G₀W₀'s gap is an unconverged 3.90 eV. Extrapolating the mesh, from 8 and 16 points, changes that by +0.05 eV. Extrapolating the basis, by runs with harder PAW files and cutoffs of up to 260 eV on a coarser mesh, and by a remainder that is fitted to higher cutoffs in small cells, changes it by +0.07 eV. An edge lies between the mesh's points, where the correction is interpolated. The numerical error is about ±0.07 eV, mostly from the basis."]}, "run_times": {"this_property": ["G₀W₀@r²SCAN quasiparticle energies with their ground state, 5 runs (10 atoms): from 16 s (4 k-points, 694 bands, 100 eV screening cutoff) to 2.5 min (4 k-points, 1,427 bands, 165 eV screening cutoff) on 4 vCPUs (Intel Xeon), summing to 5.5 min.", "G₀W₀@r²SCAN quasiparticle energies with their ground state (10 atoms, 4 k-points, 2,754 bands, 260 eV screening cutoff): 52 s on 16 vCPUs (AMD EPYC).", "r²SCAN+rVV10 single point with band energies, 2 runs (10 atoms, 75 k-points): 12 s (bands at 1 k-point) and 26 s (bands at 2 k-points) on 4 vCPUs (Intel Xeon).", "r²SCAN single point, 2 runs (10 atoms): 10 s (75 k-points) and 13 s (5×5×5 k-mesh) on 4 vCPUs (AMD EPYC).", "r²SCAN single point with band energies, 2 runs (10 atoms, 75 k-points): 21 s (bands at 43 k-points) and 21 s (bands at 28 k-points) on 4 vCPUs (AMD EPYC).", "r²SCAN+SOC single point with band energies (10 atoms, 75 k-points, with a search for the band edges over many further k-points): 16 s on 16 vCPUs (AMD EPYC).", "r²SCAN single point with band energies (10 atoms, 75 k-points, bands at 1 k-point): 23 s on 4 vCPUs (Intel Xeon).", "Together these used 49 vCPU-minutes."]}}